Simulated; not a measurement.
{"formula": "BaMg(SeO4)2", "space_group": "R-3", "property": "Bader charges", "method": {"name": "r²SCAN, with Bader's analysis of the density", "program": "our DFT code", "known_error": "In our tests on over 100 crystals, our DFT code's and VASP's mean charges of an element differed by 0.01 e in the median, and by about 0.3 e at most, in perchlorates, where our DFT code's match a calculation with all the electrons."}, "notes": ["A Bader charge is not an oxidation state: in a salt it's usually smaller, and in an alloy it also counts how the atoms share the space.", "Our own script averages the atoms' charges, and gives any maximum of the density on a bond between two like atoms of a non-metal or metalloid to those atoms.", "The remaining notes are on the crystal's structure and ground state.", "The gap in r²SCAN is typically 20 to 30% too narrow, by our tests."], "structure": {"cell": {"a": 5.044, "c": 22.519}, "sites": [["Ba", "3a", 0, 0, 0], ["Mg", "3b", 0, 0, 0.5], ["Se", "6c", 0, 0, 0.2417], ["O", "6c", 0, 0, 0.3151], ["O", "18f", 0.0129, 0.3612, 0.8882]], "relaxed_in": "r²SCAN", "starting_structure": "a calculated one from the Alexandria database"}, "values": {"mean_charges_e": {"Ba": 1.71, "Mg": 1.79, "Se": 2.97, "O": -1.18}, "mean_basin_volumes_Å3": {"Ba": 24.3, "Mg": 4.7, "Se": 8.0, "O": 15.0}}, "ground_state": {"method": "r²SCAN", "program": "our DFT code", "energy_above_hull_meV_per_atom": 18, "magnetic_order": "none"}, "run_times": {"this_property": ["Our DFT code, r²SCAN single point with Bader charges (12 atoms, 256 k-points): 31 s on 4 vCPUs (Intel Xeon)."]}}